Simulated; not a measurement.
{"formula": "Rh4Cu2B3", "space_group": "Amm2", "property": "electric field gradients and quadrupole couplings", "method": {"name": "r²SCAN", "program": "dft", "known_error": "In our tests on 74 crystals, 83 quadrupole couplings of various elements lay typically 10% from the measured ones, and within 25% four times in five, though small ones can be far off."}, "notes": ["The gradients are for atoms at rest. Vzz is the tensor's principal value of largest size. A coupling is the size of eQVzz/h, for the isotope's tabulated quadrupole moment Q (Stone, IAEA, INDC(NDS)-0833, 2021). A site's number counts its element's sites in the structure's order."], "values": {"sites": {"Rh1": {"Vzz_1e21_V_per_m2": 1.58, "asymmetry": 0.71}, "Rh2": {"Vzz_1e21_V_per_m2": -2.05, "asymmetry": 0.46}, "Rh3": {"Vzz_1e21_V_per_m2": -2.8, "asymmetry": 0.03}, "Rh4": {"Vzz_1e21_V_per_m2": -1.16, "asymmetry": 0.13}, "Cu1": {"Vzz_1e21_V_per_m2": -0.48, "asymmetry": 0.68, "Vzz_axis": "along a", "isotope": "63Cu", "quadrupole_coupling_size_MHz": 2.53, "highest_NQR_line_MHz": 1.36}, "Cu2": {"Vzz_1e21_V_per_m2": -0.33, "asymmetry": 0.58, "Vzz_axis": "along a", "isotope": "63Cu", "quadrupole_coupling_size_MHz": 1.78, "highest_NQR_line_MHz": 0.939}, "B1": {"Vzz_1e21_V_per_m2": -0.24, "asymmetry": 0.57, "isotope": "11B", "quadrupole_coupling_size_MHz": 0.24, "highest_NQR_line_MHz": 0.127}, "B2": {"Vzz_1e21_V_per_m2": 0.87, "asymmetry": 0.27, "isotope": "11B", "quadrupole_coupling_size_MHz": 0.852, "highest_NQR_line_MHz": 0.431}, "B3": {"Vzz_1e21_V_per_m2": 0.41, "asymmetry": 0.32, "isotope": "11B", "quadrupole_coupling_size_MHz": 0.403, "highest_NQR_line_MHz": 0.205}}}, "structure": {"cell": {"a": 2.781, "b": 2.822, "c": 25.151}, "sites": [["Rh", "2a", 0, 0, 0], ["Rh", "2a", 0, 0, 0.4007], ["Rh", "2b", 0.5, 0, 0.1006], ["Rh", "2b", 0.5, 0, 0.7017], ["Cu", "2a", 0, 0, 0.2731], ["Cu", "2b", 0.5, 0, 0.83], ["B", "2a", 0, 0, 0.1691], ["B", "2a", 0, 0, 0.561], ["B", "2b", 0.5, 0, 0.936]], "relaxed_in": "r²SCAN", "starting_structure": "a guess, made by putting other elements into another crystal's structure, and relaxing or resizing it with learned potentials"}, "ground_state": {"method": "r²SCAN", "program": "dft", "energy_above_hull_meV_per_atom": 16, "magnetic_order": "none"}, "notes_on_the_results": {"notes": ["By Löwdin's projections, Cu1's d orbitals hold 9.78 electrons, and dxy + dx²−y² − (dxz + dyz)/2 − dz² is −0.01, with z along the axis of Vzz; Cu2's d orbitals hold 9.77 electrons, and dxy + dx²−y² − (dxz + dyz)/2 − dz² is −0.01, with z along the axis of Vzz. These counts move charge from anions to cations, so they compare only between sites with like neighbours, and to about 0.03 electron. A positive imbalance makes Vzz more positive, but uneven p orbitals, which aren't counted, often outweigh it.", "At Rh1, Rh2, Rh3, Rh4, B1, B2 and B3, a coarser mesh of k-points may change the gradient by up to a quarter, or by 0.04 × 10²¹ V/m² where it is small."]}, "run_times": {"this_property": ["r²SCAN single point with electric field gradients, 2 runs (9 atoms): 36 s (2,016 k-points) and 67 s (4,096 k-points) on 16 vCPUs (AMD EPYC).", "r²SCAN single point (9 atoms, 864 k-points): 95 s on 4 vCPUs (AMD EPYC).", "Together these used 34 vCPU-minutes."]}}